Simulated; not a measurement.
{"formula": "Mo3Sb7", "space_group": "Im-3m", "property": "sound speeds, the Debye temperature, and rough estimates of the thermal conductivity", "method": {"name": "Christoffel's equation for sound, starting from the crystal as relaxed in rev-vdW-DF2", "program": "VASP 6.6.1", "run_in": "rev-vdW-DF2", "by_quantity": ["Debye temperature, longitudinal speed of sound, transverse speed of sound: rev-vdW-DF2, from the elastic constants"], "in_general": "The elastic constants, from strained cells in the ground state's own method, give the speeds and the Debye temperature. Cahill's model gives the conductivity of a glass, and Slack's formula a rough one for the crystal, with no scattering calculated and the anharmonicity guessed from Poisson's ratio. In our test on 51 measured crystals, with r²SCAN's elastic constants, Slack's was typically off by a factor of 2.6, either way. The ground state's own program gives the stresses. Our own scripts fit the elastic constants to them, and apply the published formulas."}, "values": {"longitudinal_sound_speed_of_a_polycrystal_in_km/s": 4.66, "shear_sound_speed_of_a_polycrystal_in_km/s": 2.54, "Debye_mean_of_the_sound_speeds_in_km/s": 2.82, "highest_sound_speed_in_any_direction_in_km/s": 4.79, "lowest_sound_speed_in_any_direction_in_km/s": 2.29, "acoustic_impedance_of_a_polycrystal_in_MRayl": 39.6, "Debye_temperature_from_the_elastic_constants_in_K": 299, "least_lattice_thermal_conductivity_at_300_K_by_Cahill's_model_in_W/(m_K)": 0.64, "lattice_thermal_conductivity_at_300_K_by_Slack's_formula_in_W/(m_K)": null}, "structure": {"cell": {"a": 9.629}, "sites": [["Mo", "12e", 0.3424, 0, 0], ["Sb", "12d", 0.25, 0, 0.5], ["Sb", "16f", 0.1611, 0.1611, 0.1611]], "relaxed_in": "rev-vdW-DF2", "starting_structure": "a calculated one from the Alexandria database"}, "notes_on_the_results": {"notes": ["Sound, from the elastic constants by VASP's rev-vdW-DF2: in a polycrystal 4.66 km/s lengthwise and 2.54 in shear, from a bulk modulus of 112 GPa, a shear modulus of 54.6 GPa and a density of 8.48 g/cm³. Its acoustic impedance is 39.6 MRayl.", "The three waves' speeds in km/s are 4.49, 2.71 and 2.71 along a. Over all directions they range from 2.29 to 4.79.", "Debye temperature: 299 K, from a mean speed of 2.82 km/s, which is over the single crystal's directions and weights the slowest waves most.", "Cahill's model gives 0.64 W/(m K) at 300 K for the conductivity that its lattice would have as a glass, which is roughly the least that it could have.", "In rev-vdW-DF2 it is a metal, whose electrons carry and scatter heat, so Slack's estimate is left out."]}, "run_times": {"this_calculation": ["The learned potential PET-OMat, finite-difference Hessian to precondition DFT's relaxation, 2 runs (20 atoms): 13 to 14 s each on 4 vCPUs (AMD EPYC).", "VASP, rev-vdW-DF2 relaxation in a fixed cell for the elastic constants, 2 runs (20 atoms, 7×7×7 k-mesh): 55 min (5 steps) and 74 min (8 steps) on 32 vCPUs (AMD EPYC).", "Together these used 69 vCPU-hours."]}}